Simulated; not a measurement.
{"series": "Ions by the loss of Br from SiHBrX2, in the gas", "what_changes": "the ligand X", "about": "These values are gathered from the members' own records, and the series may have further members that aren't given here. A pair of members is compared in the methods that have both. The methods disagree on it if two put it in opposite orders, each by more than any stated margin, and it's otherwise too close to tell if one is within that margin. Signs are counted likewise. A percentage is null where the mean size is within the margin. Agreement between methods doesn't show that they're right.", "quantities": [{"quantity": "the threshold at 0 K of dissociative attachment, with the electron on what is lost, in eV", "methods_and_checks": ["A threshold is the least energy that an electron has to bring for the parts at rest, with no barrier or resonance calculated, and a negative one means that the step gives out energy. Single points in PySCF, in a triple-zeta basis with diffuse functions (quadruple zeta for CCSD(T)), on ωB97X-D3(BJ) structures, with a shared spin–orbit shift and, unless the value is vertical, zero-point energy. A member may never have been made. Each ion has the lowest form that any start reached. Other isomers weren't searched for, and may lie lower. Thresholds of attachment aren't checked against measurements."], "members": [{"member": "e⁻ + SiHF2Br → SiHF2 + Br⁻ (X = F)", "ωB97M-V": 0.98, "PBE0-D3(BJ)": 0.88, "r²SCAN-D4": 0.84, "B2GP-PLYP-D3(BJ)": 0.92, "CCSD(T)": 0.96}, {"member": "e⁻ + SiHCl2Br → SiHCl2 + Br⁻ (X = Cl)", "ωB97M-V": 0.73, "PBE0-D3(BJ)": 0.63, "r²SCAN-D4": 0.56, "B2GP-PLYP-D3(BJ)": 0.69, "CCSD(T)": 0.7}, {"member": "e⁻ + SiHBrI2 → SiHI2 + Br⁻ (X = I)", "ωB97M-V": 0.5, "PBE0-D3(BJ)": 0.41, "r²SCAN-D4": 0.32, "B2GP-PLYP-D3(BJ)": 0.46, "CCSD(T)": 0.45}], "agreement": {"margin": 0.05, "all methods": {"on_each_member's_sign": {"agree": 3, "disagree": 0}, "on_each_pair's_order": {"agree": 3, "disagree": 0}}, "PBE0-D3(BJ) against ωB97M-V": {"on_each_member's_sign": {"agree": 3, "disagree": 0}, "on_each_pair's_order": {"agree": 3, "disagree": 0}, "mean_difference": -0.0967, "mean_absolute_difference_as_percent_of_the_mean_size": 13.1, "mean_absolute_difference_in_changes_between_members_as_percent_of_their_mean_size": 2.1}, "r²SCAN-D4 against ωB97M-V": {"on_each_member's_sign": {"agree": 3, "disagree": 0}, "on_each_pair's_order": {"agree": 3, "disagree": 0}, "mean_difference": -0.163, "mean_absolute_difference_as_percent_of_the_mean_size": 22.2, "mean_absolute_difference_in_changes_between_members_as_percent_of_their_mean_size": 8.3}, "B2GP-PLYP-D3(BJ) against ωB97M-V": {"on_each_member's_sign": {"agree": 3, "disagree": 0}, "on_each_pair's_order": {"agree": 3, "disagree": 0}, "mean_difference": -0.0467, "mean_absolute_difference_as_percent_of_the_mean_size": 6.3, "mean_absolute_difference_in_changes_between_members_as_percent_of_their_mean_size": 4.2}, "CCSD(T) against ωB97M-V": {"on_each_member's_sign": {"agree": 3, "disagree": 0}, "on_each_pair's_order": {"agree": 3, "disagree": 0}, "mean_difference": -0.0333, "mean_absolute_difference_as_percent_of_the_mean_size": 4.5, "mean_absolute_difference_in_changes_between_members_as_percent_of_their_mean_size": 6.2}}}, {"quantity": "the threshold at 0 K of dissociative ionisation, in eV", "methods_and_checks": ["A threshold is the least energy that an electron has to bring for the parts at rest, with no barrier or resonance calculated, and a negative one means that the step gives out energy. Single points in PySCF, in a triple-zeta basis with diffuse functions (quadruple zeta for CCSD(T)), on ωB97X-D3(BJ) structures, with a shared spin–orbit shift and, unless the value is vertical, zero-point energy. A member may never have been made. Each ion has the lowest form that any start reached. Other isomers weren't searched for, and may lie lower. The check that follows covers only the members that are marked as within it. On 16 measured thresholds of dissociative ionisation (of halomethanes, three hydrides and three carbonyls), ωB97M-V is off by a mean of 0.25 eV (2.1%), which passes the limit of 3% that was set beforehand, as do its trends."], "members": [{"member": "e⁻ + SiHF2Br → SiHF2⁺ + Br + 2 e⁻ (X = F)", "ωB97M-V": 12.48, "PBE0-D3(BJ)": 12.65, "r²SCAN-D4": 12.7, "B2GP-PLYP-D3(BJ)": 12.52, "CCSD(T)": 12.57}, {"member": "e⁻ + SiHCl2Br → SiHCl2⁺ + Br + 2 e⁻ (X = Cl)", "ωB97M-V": 11.64, "PBE0-D3(BJ)": 11.79, "r²SCAN-D4": 11.82, "B2GP-PLYP-D3(BJ)": 11.68, "CCSD(T)": 11.73}, {"member": "e⁻ + SiHBrI2 → SiHI2⁺ + Br + 2 e⁻ (X = I)", "ωB97M-V": 11.07, "PBE0-D3(BJ)": 11.13, "r²SCAN-D4": 11.13, "B2GP-PLYP-D3(BJ)": 11.01, "CCSD(T)": 11.05}], "agreement": {"margin": 0.05, "all methods": {"on_each_member's_sign": {"agree": 3, "disagree": 0}, "on_each_pair's_order": {"agree": 3, "disagree": 0}}, "PBE0-D3(BJ) against ωB97M-V": {"on_each_member's_sign": {"agree": 3, "disagree": 0}, "on_each_pair's_order": {"agree": 3, "disagree": 0}, "mean_difference": 0.127, "mean_absolute_difference_as_percent_of_the_mean_size": 1.1, "mean_absolute_difference_in_changes_between_members_as_percent_of_their_mean_size": 7.8}, "r²SCAN-D4 against ωB97M-V": {"on_each_member's_sign": {"agree": 3, "disagree": 0}, "on_each_pair's_order": {"agree": 3, "disagree": 0}, "mean_difference": 0.153, "mean_absolute_difference_as_percent_of_the_mean_size": 1.3, "mean_absolute_difference_in_changes_between_members_as_percent_of_their_mean_size": 11.3}, "B2GP-PLYP-D3(BJ) against ωB97M-V": {"on_each_member's_sign": {"agree": 3, "disagree": 0}, "on_each_pair's_order": {"agree": 3, "disagree": 0}, "mean_difference": 0.00667, "mean_absolute_difference_as_percent_of_the_mean_size": 0.4, "mean_absolute_difference_in_changes_between_members_as_percent_of_their_mean_size": 7.1}, "CCSD(T) against ωB97M-V": {"on_each_member's_sign": {"agree": 3, "disagree": 0}, "on_each_pair's_order": {"agree": 3, "disagree": 0}, "mean_difference": 0.0533, "mean_absolute_difference_as_percent_of_the_mean_size": 0.6, "mean_absolute_difference_in_changes_between_members_as_percent_of_their_mean_size": 7.8}}}, {"quantity": "the threshold at 0 K of dissociative attachment, with the electron on what remains, in eV", "methods_and_checks": ["A threshold is the least energy that an electron has to bring for the parts at rest, with no barrier or resonance calculated, and a negative one means that the step gives out energy. Single points in PySCF, in a triple-zeta basis with diffuse functions (quadruple zeta for CCSD(T)), on ωB97X-D3(BJ) structures, with a shared spin–orbit shift and, unless the value is vertical, zero-point energy. A member may never have been made. Each ion has the lowest form that any start reached. Other isomers weren't searched for, and may lie lower. Thresholds of attachment aren't checked against measurements."], "members": [{"member": "e⁻ + SiHF2Br → SiHF2⁻ + Br (X = F)", "ωB97M-V": 2.39, "PBE0-D3(BJ)": 2.53, "r²SCAN-D4": 2.65, "B2GP-PLYP-D3(BJ)": 2.55, "CCSD(T)": 2.51}, {"member": "e⁻ + SiHCl2Br → SiHCl2⁻ + Br (X = Cl)", "ωB97M-V": 1.53, "PBE0-D3(BJ)": 1.67, "r²SCAN-D4": 1.75, "B2GP-PLYP-D3(BJ)": 1.67, "CCSD(T)": 1.62}, {"member": "e⁻ + SiHBrI2 → SiHI2⁻ + Br (X = I)", "ωB97M-V": 0.85, "PBE0-D3(BJ)": 1.01, "r²SCAN-D4": 1.06, "B2GP-PLYP-D3(BJ)": 1.01, "CCSD(T)": 0.91}], "agreement": {"margin": 0.05, "all methods": {"on_each_member's_sign": {"agree": 3, "disagree": 0}, "on_each_pair's_order": {"agree": 3, "disagree": 0}}, "PBE0-D3(BJ) against ωB97M-V": {"on_each_member's_sign": {"agree": 3, "disagree": 0}, "on_each_pair's_order": {"agree": 3, "disagree": 0}, "mean_difference": 0.147, "mean_absolute_difference_as_percent_of_the_mean_size": 9.2, "mean_absolute_difference_in_changes_between_members_as_percent_of_their_mean_size": 1.3}, "r²SCAN-D4 against ωB97M-V": {"on_each_member's_sign": {"agree": 3, "disagree": 0}, "on_each_pair's_order": {"agree": 3, "disagree": 0}, "mean_difference": 0.23, "mean_absolute_difference_as_percent_of_the_mean_size": 14.5, "mean_absolute_difference_in_changes_between_members_as_percent_of_their_mean_size": 3.2}, "B2GP-PLYP-D3(BJ) against ωB97M-V": {"on_each_member's_sign": {"agree": 3, "disagree": 0}, "on_each_pair's_order": {"agree": 3, "disagree": 0}, "mean_difference": 0.153, "mean_absolute_difference_as_percent_of_the_mean_size": 9.6, "mean_absolute_difference_in_changes_between_members_as_percent_of_their_mean_size": 1.3}, "CCSD(T) against ωB97M-V": {"on_each_member's_sign": {"agree": 3, "disagree": 0}, "on_each_pair's_order": {"agree": 3, "disagree": 0}, "mean_difference": 0.09, "mean_absolute_difference_as_percent_of_the_mean_size": 5.7, "mean_absolute_difference_in_changes_between_members_as_percent_of_their_mean_size": 3.9}}}]}